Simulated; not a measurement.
{"formula": "CuMg14AlO16", "space_group": "P4/mmm", "property": "Seebeck coefficient against doping and temperature", "of": {"carriers": "electrons"}, "method": {"name": "Boltzmann equation at a constant relaxation time, on HSE06's bands with spin–orbit coupling, as our own script fitted them to its levels and r²SCAN's", "program": "The DFT code and BoltzTraP2 26.3.1", "known_error": "In our tests on 16 doped crystals with gaps under 1 eV in r²SCAN, it missed 66 measured coefficients by 20 μV/K in the median, and nine in ten by under 70. Our checks add no k-points between the lines that a note describes, so a value can occasionally be off by several times what they show, above all where many bands cross near an edge, as in a supercell."}, "notes": ["But for a few atoms, the crystal's cell is nearly 16 copies of a smaller one. The smaller cell's bands and phonon branches are folded into this one's zone, so a gap may be direct, or a state or mode lie at Γ, only by that folding.", "Each mass is that of one parabolic band with as many electrons and the same conductivity or Seebeck coefficient.", "The values without an axis are for grains of all orientations side by side.", "While one sign of carrier conducts, the coefficient depends on how the relaxation time changes with energy, and not on its length. The second set of values has scattering in proportion to the density of states, which in doped crystals missed measurements by more, nearly always falling short, and sometimes had the wrong sign.", "The highest power factor is sought among the dopings of 10¹⁷ to 10²¹ per cm³ that give the coefficient the carriers' own sign, and leave the Fermi level within 0.5 eV of the gap.", "Doping only moves the Fermi level in the static crystal's bands, which is crude at 10²¹ per cm³. Phonon drag and polarons are left out, and whether the crystal can be so doped or so heated isn't calculated.", "The remaining notes are on the crystal's structure and ground state.", "r²SCAN binds monovalent Cu in oxides too weakly against divalent Cu and the metal, by about 0.1 eV for each Cu atom in our test against measurement. So it makes Cu₂O unstable against CuO and Cu, though the real one is stable.", "r²SCAN puts Cu's and Ag's filled d levels too high, so such a compound's gap is typically 0.8 to 1.5 eV too narrow, and can close."], "caution": "Some of these results are doubtful; see the notes after them.", "values": {"net_doping_per_cm3": [1e+18, 1e+19, 1e+20, 1e+21], "seebeck_coefficient_microvolt_per_K": {"300 K": [-359, -173, -49, null], "600 K": [-449, -255, -94, null], "900 K": [-502, -306, -131, null]}, "seebeck_coefficient_with_scattering_by_density_of_states_microvolt_per_K": {"300 K": [-315, -135, -30, null], "600 K": [-402, -211, -62, null], "900 K": [-454, -259, -92, null]}, "seebeck_coefficient_by_axis_microvolt_per_K": {"a": {"300 K": [-359, -173, -50, null], "600 K": [-449, -255, -94, null], "900 K": [-502, -306, -131, null]}, "c": {"300 K": [-359, -173, -49, null], "600 K": [-449, -255, -94, null], "900 K": [-502, -306, -131, null]}}, "conductivity_over_relaxation_time_1e18_per_ohm_m_s": {"300 K": [0.079, 0.79, 7.4, null], "600 K": [0.077, 0.77, 7.3, null], "900 K": [0.075, 0.75, 7.2, null]}, "conductivity_over_relaxation_time_by_axis_1e18_per_ohm_m_s": {"a": {"300 K": [0.078, 0.78, 7.3, null], "600 K": [0.076, 0.76, 7.3, null], "900 K": [0.074, 0.74, 7.1, null]}, "c": {"300 K": [0.081, 0.81, 7.6, null], "600 K": [0.079, 0.79, 7.5, null], "900 K": [0.077, 0.77, 7.4, null]}}, "fermi_level_above_the_conduction_band_bottom_eV": {"300 K": [-0.04, 0.03, 0.21, null], "600 K": [-0.14, -0.01, 0.2, null], "900 K": [-0.26, -0.07, 0.19, null]}, "conductivity_mass_in_electron_masses": {"300 K": [0.36, 0.36, 0.38, null], "600 K": [0.36, 0.37, 0.38, null], "900 K": [0.37, 0.38, 0.39, null]}, "seebeck_mass_in_electron_masses": {"300 K": [0.35, 0.35, 0.36, null], "600 K": [0.35, 0.35, 0.36, null], "900 K": [0.36, 0.36, 0.36, null]}, "highest_power_factor_over_relaxation_time_1e10_W_per_m_K2_s": {"300 K": 2.5, "600 K": 6.8, "900 K": 12}, "doping_at_that_power_factor_per_cm3": {"300 K": 2e+19, "600 K": 5e+19, "900 K": 1e+20}, "seebeck_coefficient_at_that_power_factor_microvolt_per_K": {"300 K": -136, "600 K": -130, "900 K": -134}, "gap_of_these_bands_eV": 2.36}, "structure": {"cell": {"a": 8.441, "c": 4.178}, "sites": [["Cu", "1a", 0, 0, 0], ["Mg", "2f", 0, 0.5, 0], ["Mg", "4j", 0.2447, 0.2447, 0], ["Mg", "4m", 0.2453, 0, 0.5], ["Mg", "4o", 0.2479, 0.5, 0.5], ["Al", "1c", 0.5, 0.5, 0], ["O", "1b", 0, 0, 0.5], ["O", "1d", 0.5, 0.5, 0.5], ["O", "2e", 0, 0.5, 0.5], ["O", "4k", 0.2509, 0.2509, 0.5], ["O", "4l", 0.269, 0, 0], ["O", "4n", 0.2717, 0.5, 0]], "relaxed_in": "r²SCAN", "starting_structure": "a calculated one from the Alexandria database"}, "ground_state": {"method": "r²SCAN", "program": "dft", "energy_above_hull_meV_per_atom": 71, "magnetic_order": "none"}, "notes_on_the_results": {"notes": ["The bands are r²SCAN's, corrected by a fit to HSE06's own levels at 36 k-points. Near the edges the fit misses a point that is left out of it by about 1 meV, on average.", "The bands have a gap of 2.36 eV, against a gap of 0.97 eV in r²SCAN with spin–orbit coupling.", "Within 0.3 eV of their bottom, the conduction bands have minima at Γ (one valley).", "The sums count the calculated bands' states within 1.2 eV of the band edges, with BoltzTraP2's limit on the Fermi function's argument (fd._FD_XMAX) set to 60. For the second set, our script finds the mean squared velocity at each energy in bins of 0.005 meV, on up to eight randomly shifted k-meshes.", "BoltzTraP2 interpolated the bands from 324 k-points that symmetry leaves distinct, and misses further points near the edges by about 1 meV. The crystal's lattice planes lie up to 8.4 Å apart, so each k-point near a band edge was put on a line of 16 across the zone, at right angles to those planes. As a check, the sums were repeated with lines of half as many, with other random shifts. That changes the given tables of Seebeck coefficients and conductivities by 1% or less, with a coefficient's size taken as at least 86 μV/K and at most 500.", "A null Seebeck coefficient at one doping is where the Fermi level would lie over 0.5 eV beyond the gap, which wasn't calculated.", "The remaining notes are on the crystal's structure and ground state.", "Another structure of this formula, one from the Materials Project in space group Pmmm, lies 16 meV per atom below the crystal."]}, "run_times": {"this_property": ["r²SCAN+SOC single point with band energies, 6 runs (32 atoms, 72 k-points): from 28 s (bands at 6 k-points) to 56 s (bands at 44 k-points) on 16 vCPUs (Intel Xeon), summing to 4.2 min.", "Gaussian-process model of a hybrid's correction to the bands, 3 runs: 1 s each on 4 vCPUs (AMD EPYC), summing to 3 s.", "HSE06+SOC single point with band energies, 5 runs (32 atoms, 12 k-points, bands at 6 k-points, light settings): 64 s to 2.9 min each on 32 vCPUs (Intel Xeon), summing to 8.9 min.", "r²SCAN+SOC single point with band energies, 4 runs (32 atoms, 72 k-points, bands at 57 k-points): 83 s to 6.9 min each on 16 vCPUs (Intel Xeon), summing to 12 min.", "BoltzTraP2, band interpolation and Boltzmann transport, 2 runs (32 atoms, 3 bands): 7 s (187 irreducible k-points) and 9 s (324 irreducible k-points) on 4 vCPUs (Intel Xeon).", "BoltzTraP2, band interpolation and search for valleys (32 atoms, 3 bands, 102 irreducible k-points): 3 s on 4 vCPUs (Intel Xeon).", "Together these used 9.0 vCPU-hours."]}}